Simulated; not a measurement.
{"formula": "SrBi2Ta2O9", "space_group": "Cmc2_1", "property": "a dopant's or impurity's charge states, levels and formation energy", "of": {"defect": "Sn on Ta's site"}, "series": ["Guests on Ta's site in SrBi2Ta2O9 (Cmc2_1)", "Sn on Ta's site in different crystals"], "results": {"r²SCAN": {"method": {"name": "r²SCAN supercell at one k-point, searched from several starting structures in PBEsol, corrected for its size, and set against HSE06's band edges, with the energies of the states that are stable or nearly so from a larger supercell of 252 atoms", "program": "VASP 6.6.1 for the supercells and the alignment of the band edges, and our DFT code for the host's permittivities, gap in HSE06 and competing phases, with our own scripts for the search, the relaxations and the size correction", "known_error": "As it's run here, 23 levels of single acceptors were 0.20 eV from measured ones on average, or 48% of their mean depth, and mostly too deep. It gave no value for 1 more, which may be the harder ones. The tests of the method as it's run here weren't blind: the calculation, and our rules for which values count, were refined after results on those cases had been seen, though nothing was fitted to them. With earlier builds and no larger supercell, a blind test missed our pass mark on 15 acceptors, whose depths were 0.20 eV from measured ones on average (75% of the mean depth), and mostly too large. Localised holes have come out as much as 0.8 eV too deep, which for Zn in Ga₂O₃ was 108% of the measured depth. Formation energies were checked only for 8 interstitial 3d metals in Si, and were 0.43 eV (16%) from measured ones on average, and mostly too low.", "formation_energies": "They are VASP's, all raised by 0.02 eV, which is our DFT code's difference from it on single points at a charge of −1, each with its own elements. That is because VASP's PAW files here are lighter."}, "values": {"host_band_gap_in_HSE06_eV": 3.77, "stable_charges": [1, 0, -1], "transition_levels": [{"charges": "+1/0", "above_valence_band_eV": null, "below_conduction_band_eV": null}, {"charges": "0/-1", "above_valence_band_eV": null, "below_conduction_band_eV": null}], "formation_energy_with_fermi_level_at_valence_band_top_eV": {"+1": 0.84, "0": null, "-1": 2.2}, "formation_energy_with_fermi_level_in_mid_gap_eV": 0.32, "growth_for_these_energies": {"favours_the_defect": "most", "chemical_potentials_from_elements_at_0_K_eV": {"Sn": -3.58, "Ta": -8.93}, "in_equilibrium_with": ["O₂ gas at 1000 K and 1 bar", "solid Bi₂O₃ from the Materials Project", "solid Bi₂Sn₂O₇ from OQMD", "solid Sr₂Ta₂O₇ from the Materials Project"]}, "unpaired_electrons": {"+1": 0, "0": 1, "-1": 0}, "further_charges_may_be_stable": true}, "bader_charges": {"method": "Bader's partition of r²SCAN's density in our DFT code, on VASP's structures and spins, in units of e. They are usually much smaller than formal charges.", "by_the_cell's_charge": {"+1": {"guest": 2.62, "atom_that_it_replaces": 3.02, "nearest_neighbours": [{"element": "O", "count": 6, "mean_charge": -1.24, "in_the_perfect_crystal": -1.32}]}, "−1": {"guest": 2.62, "atom_that_it_replaces": 3.02, "nearest_neighbours": [{"element": "O", "count": 6, "mean_charge": -1.34, "in_the_perfect_crystal": -1.32}]}}}, "second_code": {"method": "Our DFT code repeated the stable states in r²SCAN as single points on VASP's structures and spins, with its own PAW files and its own energies of the elements. It then searched each for a lower electronic state, with the spin free and the atoms held. The structures, the band edges, any change in a larger supercell and any hydrogen-like estimate are taken from the first calculation, so those aren't checked. For a localised carrier only the closed shell at its structure was repeated, since its energy is taken from that.", "formation_energy_from_the_elements_in_mid_gap": {"VASP_eV": 5.65, "dft_eV": 5.67, "difference_as_percent": 0.3}, "search_by_charge": {"+1": "It found no state more than 0.05 eV lower.", "−1": "It found no state more than 0.05 eV lower."}}}, "HSE06": {"method": {"name": "HSE06 supercell at one k-point, with the atoms relaxed from where r²SCAN left them after a search in PBEsol, and also from where the other hybrid did, and corrected for its size, with r²SCAN's changes of energy in a larger supercell of 252 atoms", "program": "Our DFT code, after the semilocal runs in VASP 6.6.1, with our own scripts for the search, the relaxations and the size correction", "known_error": "As it's run here, 22 levels of single acceptors were 0.12 eV from measured ones on average, or 29% of their mean depth. It gave no value for 2 more, which may be the harder ones. The tests of the method as it's run here weren't blind: the calculation, and our rules for which values count, were refined after results on those cases had been seen, though nothing was fitted to them. It usually binds a localised hole less deeply than the study in r²SCAN does."}, "values": {"host_band_gap_eV": 3.76, "stable_charges": null, "transition_levels": [{"charges": "+1/-1", "above_valence_band_eV": null, "below_conduction_band_eV": null}]}}, "DD-RSH-CAM": {"method": {"name": "DD-RSH-CAM supercell at one k-point, with the atoms relaxed from where r²SCAN left them after a search in PBEsol, and also from where the other hybrid did, and corrected for its size, with r²SCAN's changes of energy in a larger supercell of 252 atoms", "program": "Our DFT code, after the semilocal runs in VASP 6.6.1, with our own scripts for the search, the relaxations and the size correction", "known_error": "As it's run here, 20 levels of single acceptors were 0.53 eV from measured ones on average, or 122% of their mean depth, and mostly too deep. We count that as a miss. It gave no value for 4 more, which may be the harder ones. The tests of the method as it's run here weren't blind: the calculation, and our rules for which values count, were refined after results on those cases had been seen, though nothing was fitted to them. Localised holes have come out over 1 eV too deep, which for Li in MgO is over 150% of the measured depth."}, "values": {"host_band_gap_eV": 4.43, "stable_charges": null, "transition_levels": [{"charges": "+1/-1", "above_valence_band_eV": null, "below_conduction_band_eV": null}]}}}, "formation_energy_from_the_elements_in_mid_gap": {"about": "The guest comes from its element at 0 K, and any atom that it replaces returns to its own, so no compound limits their chemical potentials. The Fermi level is in the middle of HSE06's gap, and each method has its own lowest charge there. The elements have r²SCAN's structures and magnetic orders in each method, but for weak moments and moves worth under 0.05 eV, and any change that r²SCAN found in a larger supercell is added in each. Unless it's noted otherwise, the r²SCAN and rev-vdW-DF2 values are VASP's, shifted by our DFT code's difference from it on single points in r²SCAN. The HSE06 value comes from the same code and supercells as its levels, with no dispersion forces. The rev-vdW-DF2 value comes from single points in VASP on r²SCAN's structures and spins, at each charge within 0.5 eV of the lowest in r²SCAN. HSE06's and rev-vdW-DF2's formation energies haven't been checked against measurements. HSE06's value rests on elemental Ta, and a hybrid is poorly suited to a metal with partly filled d bands.", "r²SCAN": {"program": "VASP, shifted towards our DFT code", "charge": -1, "energy_eV": 5.67}, "HSE06": {"program": "our DFT code", "charge": -1, "energy_eV": 5.76, "by_charge_with_fermi_level_at_valence_band_top_eV": {"−1": 7.64}}, "rev-vdW-DF2": {"program": "VASP, shifted towards our DFT code", "charge": -1, "energy_eV": 5.52}, "agreement": {"on_the_sign": "they agree", "spread_eV": 0.24, "spread_as_percent_of_the_mean_size": 4}}, "explaining_quantities": {"about": "These are for the first supercell, and the charges that came out stable, except those whose energy is only an estimate. Each functional relaxes from the last one's structure, and stops once it's predicted to gain under 8 meV more (16 in r²SCAN, after its first step), so distances may be a few hundredths of an Å off its own minimum, or still the last one's. One k-point can split bonds that should be equal, by as much as 6% for a soft centre in a narrow gap, and so a splitting of that size doesn't show a real distortion. A guest's move off its site may be false too. Orbitals are Kohn–Sham ones at the supercell's one k-point, which misses the band edges, and count from that functional's own valence-band top with no correction for the cell's charge, so they aren't transition levels. The nearest atoms needn't all be bonded.", "host_band_edges_on_r²SCAN's_structure_with_the_mean_potentials_aligned": {"r²SCAN": {"valence_band_top_eV": 0.0, "conduction_band_bottom_eV": 2.92}, "HSE06": {"valence_band_top_eV": -0.57, "conduction_band_bottom_eV": 3.2}}, "host_static_permittivity_in_r²SCAN_principal_values": [65.8, 75.7, 85.4], "r²SCAN": {"moments_and_shares": "within VASP's atomic spheres", "nearest_atoms_of_the_replaced_atom_Å": {"O": [1.89, 1.95, 1.96, 2.03, 2.12]}, "by_charge": {"+1": {"nearest_atoms_Å": {"O": [2.02, 2.02, 2.05, 2.09, 2.13]}, "guest_off_its_site_Å": 0.07, "largest_move_of_a_host_atom_Å": 1.44, "the_cell's_moment_μB": 0, "highest_filled_orbital": {"eV": 0.24, "percent_on_the_guest": 1}, "lowest_empty_orbital": {"eV": 3.33, "percent_on_the_guest": 0}}, "0": {"is_settled": false, "nearest_atoms_Å": {"O": [2.02, 2.03, 2.05, 2.05, 2.05, 2.12]}, "guest_off_its_site_Å": 0.05, "largest_move_of_a_host_atom_Å": 0.2, "percent_of_the_trapped_carrier_on_the_guest": 1}, "-1": {"nearest_atoms_Å": {"O": [2.03, 2.03, 2.05, 2.06, 2.13]}, "guest_off_its_site_Å": 0.03, "largest_move_of_a_host_atom_Å": 0.11, "the_cell's_moment_μB": 0, "highest_filled_orbital": {"eV": -0.02, "percent_on_the_guest": 0}, "lowest_empty_orbital": {"eV": 3.25, "percent_on_the_guest": 0}}}}, "HSE06": {"moments_and_shares": "Hirshfeld's and Voronoi's, in our DFT code", "nearest_atoms_of_the_replaced_atom_Å": {"O": [1.88, 1.94, 1.95, 2.04, 2.09]}, "by_charge": {"+1": {"is_settled": false, "nearest_atoms_Å": {"O": [2.02, 2.03, 2.05, 2.06, 2.1]}, "guest_off_its_site_Å": 0.06, "largest_move_of_a_host_atom_Å": 1.57, "the_cell's_moment_μB": 0, "highest_filled_orbital": {"eV": 0.28, "percent_on_the_guest": 1}, "lowest_empty_orbital": {"eV": 4.23, "percent_on_the_guest": 0}}, "-1": {"is_settled": false, "nearest_atoms_Å": {"O": [2.0, 2.03, 2.03, 2.05, 2.06, 2.11]}, "guest_off_its_site_Å": 0.03, "largest_move_of_a_host_atom_Å": 0.12, "the_cell's_moment_μB": 0, "highest_filled_orbital": {"eV": -0.02, "percent_on_the_guest": 0}, "lowest_empty_orbital": {"eV": 4.13, "percent_on_the_guest": 0}}}}, "DD-RSH-CAM": {"moments_and_shares": "Hirshfeld's and Voronoi's, in our DFT code", "nearest_atoms_of_the_replaced_atom_Å": {"O": [1.87, 1.94, 1.94, 2.02, 2.04, 2.08]}, "by_charge": {"+1": {"is_settled": false, "nearest_atoms_Å": {"O": [2.02, 2.03, 2.03, 2.05, 2.09]}, "guest_off_its_site_Å": 0.07, "largest_move_of_a_host_atom_Å": 1.69, "the_cell's_moment_μB": 0, "highest_filled_orbital": {"eV": 0.21, "percent_on_the_guest": 1}, "lowest_empty_orbital": {"eV": 4.91, "percent_on_the_guest": 0}}, "-1": {"is_settled": false, "nearest_atoms_Å": {"O": [1.99, 2.03, 2.03, 2.05, 2.06, 2.09]}, "guest_off_its_site_Å": 0.03, "largest_move_of_a_host_atom_Å": 0.12, "the_cell's_moment_μB": 0, "highest_filled_orbital": {"eV": 0.0, "percent_on_the_guest": 0}, "lowest_empty_orbital": {"eV": 4.82, "percent_on_the_guest": 0}}}}}, "structure": {"host": {"relaxed_in": "r²SCAN", "relaxed_by": "our DFT code", "cell": {"a": 25.143, "b": 5.553, "c": 5.558}, "sites": [["Sr", "4a", 0, 0.2478, 0], ["Bi", "8b", 0.1999, 0.2819, 0.0875], ["Ta", "8b", 0.0833, 0.2521, 0.4973], ["O", "4a", 0, 0.2068, 0.4833], ["O", "8b", 0.0675, 0.4914, 0.7453], ["O", "8b", 0.0836, 0.0127, 0.2263], ["O", "8b", 0.1567, 0.317, 0.4776], ["O", "8b", 0.2503, 0.0204, 0.2961]], "starting_structure": "a measured one from the Crystallography Open Database"}, "defect_in_r²SCAN": {"supercell_vectors_Å": [[0.0, 0.0, -11.117], [0.0, 11.105, -5.558], [12.571, -2.776, 0.0]], "the_16_nearest_atoms_from_the_guest_by_charge_Å": {"+1": [["O", 0.15, -1.57, 1.25], ["O", -0.3, 1.37, 1.45], ["O", 0.11, -1.27, -1.57], ["O", -0.25, 1.52, -1.36], ["O", -2.08, -0.24, -0.03], ["O", 2.11, 0.33, 0.08], ["O", 3.06, -0.69, -0.43], ["Sr", -2.04, 0.04, -2.71], ["Sr", -2.06, -2.74, 0.05], ["Sr", -2.03, 2.79, 0.07], ["Sr", -2.07, 0.08, 2.81], ["Bi", 2.85, 0.43, -2.52], ["Ta", 0.03, -2.75, -2.78], ["Ta", 0.02, -2.74, 2.8], ["Ta", 0.09, 2.79, 2.78], ["Ta", 0.03, 2.82, -2.76]], "0, not settled": [["O", -0.46, 1.33, 1.45], ["O", 0.11, -1.57, 1.28], ["O", 0.14, -1.34, -1.54], ["O", 1.99, 0.5, -0.03], ["O", -0.41, 1.45, -1.39], ["O", -2.09, -0.34, -0.07], ["Sr", -2.06, -0.05, -2.74], ["Sr", -2.08, 2.76, 0.04], ["Sr", -2.06, -0.05, 2.83], ["Sr", -2.06, -2.83, 0.05], ["Bi", 2.99, 0.12, -2.28], ["Ta", 0.03, 2.71, 2.76], ["Ta", 0.04, 2.73, -2.77], ["Ta", 0.04, -2.81, -2.76], ["Bi", 3.05, 2.44, 0.54], ["Ta", 0.04, -2.81, 2.76]], "-1": [["O", 1.97, 0.38, -0.07], ["O", 0.04, -1.56, 1.29], ["O", -0.45, 1.34, 1.45], ["O", 0.06, -1.34, -1.54], ["O", -0.42, 1.46, -1.39], ["O", -2.11, -0.3, -0.06], ["Sr", -2.07, -0.04, -2.73], ["Sr", -2.09, 2.76, 0.05], ["Sr", -2.07, -2.8, 0.05], ["Sr", -2.08, -0.04, 2.82], ["Bi", 2.9, 0.15, -2.19], ["Bi", 2.91, 2.51, 0.49], ["Ta", 0.01, 2.72, 2.78], ["Ta", 0.01, 2.74, -2.76], ["Ta", 0.02, -2.81, -2.76], ["Ta", 0.03, -2.8, 2.77]]}}}, "notes": {"on all the methods": ["Charges from +1 to −3 were calculated, in a supercell of 112 atoms whose images lie 11.1 Å apart. There, at one mean-value k-point, away from Γ, VASP relaxed 83 defect structures with PBEsol, and then, with r²SCAN, the best at each charge that the defect held. A relaxation stops, often at its first step in the second functional, once it is predicted to gain under 4 meV more in the first or 8 meV in the second (16 after its first step), and that gain is counted. One that runs out of steps may have up to 50 meV left. The size correction (after Kumagai and Oba) uses a static permittivity of 66 to 85 by axis. Of the structures in PBEsol, 16 began from random distortions, at charges of +1 and −1. Where PBEsol left other forms near the best there, the lowest few were relaxed in r²SCAN too. Next, two in PBEsol began from the best structure of a nearby charge. Last, at +1, 16 in PBEsol began with two of the host's O atoms joined, which led to a lower state at a charge of +1. That stage, with its finds carried to nearby charges, lowered the first supercell's own state by 0.49 eV at +1.", "This Sn has no valence electron left to give once the defect's charge is −1, so at +1 the further holes are on the host's atoms.", "Only the nearest neighbours are listed, so longer bonds may be left out.", "Every value leaves out spin–orbit coupling, which in r²SCAN narrows the host's gap by 0.02 eV (1%).", "The host was relaxed with its symmetry kept. On a coarser k-mesh that both codes took, VASP's gap with the supercell's PAW files differs from our DFT code's in HSE06 by −0.061 eV (−1.6%), and in DD-RSH-CAM by −0.062 eV (−1.4%). The conduction-band bottom is set by our DFT code's gap, so depths below it from VASP's cells would change by as much against VASP's own.", "DD-RSH-CAM's share of exact exchange comes from the electronic permittivity in r²SCAN, and wasn't made self-consistent. Fitted to the screening in the random-phase approximation on r²SCAN's bands, its inverse range is 1.40 Å⁻¹.", "The search can still miss a lower structure. In 91 settled defects of a random sample, twelve further random starting structures at each charge that they held lowered the least energy at some Fermi level by over 0.1 eV in 11, in r²SCAN's first supercell. The median of those falls was 0.4 eV (17% of the gap), and the largest 1.9 eV. Counting unstable charges too, 27 of 424 states fell by over 0.1 eV. This record's values include no such further random structures.", "At a charge of +1, the search's last stage replaced its earlier state, for a gain of under 0.5 eV. That earlier state could still be the lower in a larger supercell or a hybrid.", "To scale any error here, 0.1 eV is 2.7% of this crystal's gap in HSE06. The tests and other runs of ours that the methods' notes cite mostly used earlier builds of the programs."], "on r²SCAN": ["Aligned by the mean electrostatic potential, HSE06's valence-band top lies 0.57 eV below r²SCAN's, and its conduction-band bottom 0.28 eV above r²SCAN's, whose gap is 2.92 eV with the supercell's settings. Unless it is said below, a deep level stays put while those edges move, so its depth changes by that edge's shift.", "With r²SCAN, VASP also relaxed the states that are stable or nearly so in a larger supercell, of 252 atoms whose images lie 15.1 Å apart, and corrected them likewise. That changed their energies by 0.00 eV at +1, −0.01 eV at 0 with the hole trapped and −0.01 eV at −1. The results include those changes, while the structures and the relaxation that follows a capture are the first cell's. Any other charge takes the change of the nearest one that was repeated without a trapped carrier. Counting from the valence-band top, the first cell alone gave (+1/0) at 0.67 eV; (0/−1) at 0.69 eV. Not all of that is settled.", "At a charge of 0 the defect has the localised hole. 26% of its orbital is on one O, with 23% on one Bi and 34% in all on four more O, up to 4.5 Å away.", "The following capture's numbers are only for information, and aren't settled, since the energy of one of its two charges isn't. At a charge of 0 the defect can capture an electron from the conduction-band bottom, which frees 3.08 eV. The atoms then move, by 3.7 amu^½ Å in mass-weighted distance, and give 0.81 eV to phonons, so the emission peaks at 2.27 eV. Of that relaxation, 0.29 eV is the correction for the cell's size, mostly for the ions' polarisation beyond it. The motion and its forces are only those within the cell. By the forces that set off that motion, the phonons' mean energy is 56 meV, and so the Huang–Rhys factor is 14. That makes the band 0.50 eV wide at half its height in the cold, and 0.56 eV at 300 K. The two states' parabolas cross 1.6 eV up, which is the classical barrier to capture without light. Any error in HSE06's gap passes into these energies.", "A hole traps itself beside it by 0.69 eV, and in the perfect crystal by 0.61 eV, so the defect hardly binds it, and the energy and levels at a charge of 0 aren't counted.", "These numbers aren't settled, and are only for information. With the Fermi level at the valence-band top, the formation energy came out at 1.51 eV at a charge of 0. A localised carrier's energy is from an orbital of the distorted cell without it, and moves with its band edge from r²SCAN to HSE06. Counted from the valence-band top, the runs put the level (+1/0) at 0.67 eV and the level (0/−1) at 0.69 eV.", "O₂ is taken as no richer than at 1000 K and 1 bar, and all else is at 0 K. With the Fermi level less than 1.57 eV below the conduction-band bottom its energy is below zero, so it would form until it had pushed the Fermi level back.", "In GaN, two holes that spread as far over their neighbours as this one still came out about 0.2 eV too deep, or 6% of its gap, in the larger supercell. In such a compound of Bi and Ta, HSE06's gap may be too wide as well as too narrow, and the levels' depths err with it. The edges' error also passes into the formation energies of charged states, and of those with a shallow or localised carrier.", "The search didn't go past a charge of +1, at which two O are bonded to each other. Such a state can often take a further hole, so a higher charge may be stable.", "The chemical potentials rest on energies at 0 K in r²SCAN, by our DFT code, of the elements, the host and any competing phases, each relaxed within its symmetry and searched for lower magnetic states in small cells. Those phases were picked from lists of known and predicted crystals by earlier calculations and learned potentials' estimates, so one may have been missed. Unmeasured cells that seem to be only the host with a little of the guest weren't counted.", "Between the charges +1 and −1 this Sn's Bader charge changes by only 0.01 e, so the carriers that make that difference probably lie mostly on the host's atoms."], "on HSE06": ["Our DFT code then relaxed the perfect cell and five of the defect's structures in HSE06, on the same lattice. The perfect cell's atoms moved by up to 0.07 Å, which gained 0.29 eV, and the defect's structures were given the same moves beforehand. The valence-band top and the gap of 3.76 eV are HSE06's by our DFT code for the crystal's own cell, whose atoms were relaxed likewise, but on a k-mesh and with its symmetry kept. That narrowed the gap by 0.01 eV.", "The study in r²SCAN has these doubts. A hole traps itself beside it by 0.69 eV, and in the perfect crystal by 0.61 eV, so the defect hardly binds it, and the energy and levels at a charge of 0 aren't counted. The hybrid started only from its structures and what those became in the other hybrid, so a level beside a charge of 0 isn't settled here either.", "At each structure's end our DFT code searched for a lower electronic state, with the net spin free. The atoms were held in that search, so it can miss a state that is lower only once they have moved. For the states that count it found none more than 0.03 eV lower.", "At a charge of +1 the defect was also relaxed from the structure and spin that it has in DD-RSH-CAM, which gave no clearly lower state that it holds tightly.", "With r²SCAN, VASP also relaxed the states that are stable or nearly so in a larger supercell, of 252 atoms whose images lie 15.1 Å apart, and corrected them likewise. That changed their energies by 0.00 eV at +1, −0.01 eV at 0 and −0.01 eV at −1. HSE06 wasn't run in that cell, and its energies at those charges are given the same changes. Any other charge takes the change of the nearest one that was repeated without a trapped carrier. Where its own hole is spread and not trapped, that state takes the change of the one without it.", "As the Fermi level rises through the gap, the defect's charge seems to go from +1 to −1. (+1/−1) isn't settled, and came out 0.76 eV above the valence-band top and 2.99 eV below the conduction-band bottom. It takes more than one electron at once (negative U), and there the charge 0 lies 0.19 eV higher.", "Counting from the valence-band top, the study from r²SCAN's energies, in HSE06's gap of 3.77 eV on r²SCAN's structure, has (+1/0) at 0.67 eV; (0/−1) at 0.69 eV. That study's energy at a charge of 0 isn't plain r²SCAN's, whose self-interaction tends to spread a carrier. The trapped hole's energy is taken from its orbital, as calculated in the same structure without that carrier. Not all of that study's levels are settled.", "At a charge of −1, it has 6 O at 2.00 to 2.11 Å, where Ta had 6 O at 1.87 to 2.09 Å.", "The defect's own relaxation in HSE06 gained 0.17 eV at +1, 0.05 eV at 0 and 0.01 eV at −1. With self-interaction taken out, the study in r²SCAN traps a hole 0.69 eV from the valence-band top, at a charge of 0. Methods can differ by half an eV or more on such a carrier, even on one structure.", "The following capture's numbers are only for information, and aren't settled, since one of its two states isn't counted as stable. At a charge of 0 the defect can capture an electron from the conduction-band bottom, which frees 3.18 eV. The atoms then move, by 4.1 amu^½ Å in mass-weighted distance, and give 0.97 eV to phonons, so the emission peaks at 2.22 eV. Of that relaxation, 0.26 eV is the correction for the cell's size, mostly for the ions' polarisation beyond it. The motion and its forces are only those within the cell. By the forces that set off that motion, the phonons' mean energy is 61 meV, and so the Huang–Rhys factor is 16. That makes the band 0.57 eV wide at half its height in the cold, and 0.63 eV at 300 K. The two states' parabolas cross 1.3 eV up, which is the classical barrier to capture without light. Any error in HSE06's gap passes into these energies. This capture is at the level (0/−1), 0.57 eV above the valence-band top and 3.18 eV below the conduction-band bottom. That isn't among the levels above, since the state at a charge of 0 misses being stable by 0.19 eV where it comes nearest. In that state, with one unpaired electron and 87% of the atoms' spin on four O and one Bi, it has 6 O at 2.02 to 2.10 Å, where Ta had 6 O at 1.87 to 2.09 Å.", "In such a compound of Bi and Ta, HSE06's gap may be too wide as well as too narrow, and the levels' depths err with it."], "on DD-RSH-CAM": ["Our DFT code then relaxed the perfect cell and five of the defect's structures in DD-RSH-CAM, on the same lattice. The perfect cell's atoms moved by up to 0.13 Å, which gained 1.06 eV, and the defect's structures were given the same moves beforehand. The valence-band top and the gap of 4.43 eV are DD-RSH-CAM's by our DFT code for the crystal's own cell, whose atoms were relaxed likewise, but on a k-mesh and with its symmetry kept. That narrowed the gap by 0.03 eV. DD-RSH-CAM's share of exact exchange falls from 100% at short range to 19% at long range, which is the inverse of the crystal's electronic permittivity, and is half way between at 0.3 Å. Where a band edge is made of d levels whose shell isn't full, DD-RSH-CAM's gap can be far too wide: by 1 to 3 eV in the monoxides from MnO to NiO (Liu et al., 2020, J. Phys.: Condens. Matter 32, 015502). In our tests it is 0.7 eV too wide in TiO₂, whose shell is empty, and in LiCoO₂, whose cobalt has no moment, it is 6.5 eV where HSE06 gives 4.2.", "The study in r²SCAN has these doubts. A hole traps itself beside it by 0.69 eV, and in the perfect crystal by 0.61 eV, so the defect hardly binds it, and the energy and levels at a charge of 0 aren't counted. The hybrid started only from its structures and what those became in the other hybrid, so a level beside a charge of 0 isn't settled here either.", "At each structure's end our DFT code searched for a lower electronic state, with the net spin free. The atoms were held in that search, so it can miss a state that is lower only once they have moved. For the states that count it found none more than 0.03 eV lower.", "At a charge of +1 the defect was also relaxed from the structure and spin that it has in HSE06, which gave no clearly lower state that it holds tightly.", "With r²SCAN, VASP also relaxed the states that are stable or nearly so in a larger supercell, of 252 atoms whose images lie 15.1 Å apart, and corrected them likewise. That changed their energies by 0.00 eV at +1, −0.01 eV at 0 and −0.01 eV at −1. DD-RSH-CAM wasn't run in that cell, and its energies at those charges are given the same changes. Any other charge takes the change of the nearest one that was repeated without a trapped carrier. Where its own hole is spread and not trapped, that state takes the change of the one without it.", "As the Fermi level rises through the gap, the defect's charge seems to go from +1 to −1. (+1/−1) isn't settled, and came out 1.21 eV above the valence-band top and 3.22 eV below the conduction-band bottom. It takes more than one electron at once (negative U), and there the charge 0 lies 0.20 eV higher.", "Counting from the valence-band top, the study from r²SCAN's energies, in HSE06's gap of 3.8 eV, has (+1/0) at 0.67 eV; (0/−1) at 0.69 eV. That puts (+1/0) 3.10 eV and (0/−1) 3.08 eV below HSE06's conduction-band bottom. That study's energy at a charge of 0 isn't plain r²SCAN's, whose self-interaction tends to spread a carrier. The trapped hole's energy is taken from its orbital, as calculated in the same structure without that carrier. Not all of that study's levels are settled.", "At a charge of −1, it has 6 O at 1.99 to 2.09 Å, where Ta had 6 O at 1.87 to 2.07 Å.", "The defect's own relaxation in DD-RSH-CAM gained 0.45 eV at +1, 0.09 eV at 0 and 0.02 eV at −1. With self-interaction taken out, the study in r²SCAN traps a hole 0.69 eV from the valence-band top, at a charge of 0. Methods can differ by half an eV or more on such a carrier, even on one structure.", "The following capture's numbers are only for information, and aren't settled, since one of its two states isn't counted as stable. At a charge of 0 the defect can capture an electron from the conduction-band bottom, which frees 3.41 eV. The atoms then move, by 4.2 amu^½ Å in mass-weighted distance, and give 1.01 eV to phonons, so the emission peaks at 2.40 eV. Of that relaxation, 0.27 eV is the correction for the cell's size, mostly for the ions' polarisation beyond it. The motion and its forces are only those within the cell. By the forces that set off that motion, the phonons' mean energy is 63 meV, and so the Huang–Rhys factor is 16. That makes the band 0.59 eV wide at half its height in the cold, and 0.65 eV at 300 K. The two states' parabolas cross 1.4 eV up, which is the classical barrier to capture without light. Any error in DD-RSH-CAM's gap passes into these energies. This capture is at the level (0/−1), 1.02 eV above the valence-band top and 3.41 eV below the conduction-band bottom. That isn't among the levels above, since the state at a charge of 0 misses being stable by 0.20 eV where it comes nearest."]}, "run_times": ["HSE06 single point, with a search for lower states, in our DFT code, 2 runs (112 atoms): 533 to 852 s each on 8 vCPUs (AMD EPYC, Intel Xeon).", "HSE06 relaxation, with a search for lower states, in our DFT code, 6 runs (112 atoms): 1,200 to 4,360 s each on 8 vCPUs (AMD EPYC, Intel Xeon).", "HSE06 band edges of the host in our DFT code (28 atoms): 61 s on 16 vCPUs (AMD EPYC).", "HSE06 relaxation of the host's own cell in our DFT code (28 atoms): 318 s on 8 vCPUs (AMD EPYC).", "HSE06 band edges of the host in our DFT code (28 atoms): 111 s on 8 vCPUs (AMD EPYC).", "DD-RSH-CAM single point, with a search for lower states, in our DFT code, 2 runs (112 atoms): 714 to 1,713 s each on 8 vCPUs (AMD EPYC).", "DD-RSH-CAM relaxation, with a search for lower states, in our DFT code, 7 runs (112 atoms): 2,359 to 15,815 s each on 8 vCPUs (AMD EPYC, Intel Xeon).", "DD-RSH-CAM band edges of the host in our DFT code (28 atoms): 129 s on 16 vCPUs (AMD EPYC).", "DD-RSH-CAM relaxation of the host's own cell in our DFT code (28 atoms): 524 s on 8 vCPUs (AMD EPYC).", "DD-RSH-CAM band edges of the host in our DFT code (28 atoms): 783 s on 8 vCPUs (Intel Xeon).", "HSE06 single point of a reference in our DFT code, 2 runs (1 to 2 atoms): 22 to 27 s each on 8 vCPUs (AMD EPYC).", "r²SCAN single point, with a search for lower states, in our DFT code, 4 runs (112 atoms): 161 to 262 s each on 8 vCPUs (AMD EPYC, Intel Xeon).", "r²SCAN single point of a reference in our DFT code, 2 runs (1 to 2 atoms): 3 to 4 s each on 8 vCPUs (AMD EPYC)."]}